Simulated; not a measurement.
{"formula": "MgPd4Cu3", "space_group": "P4/mmm", "property": "orbital make-up of the electronic states", "method": {"name": "r²SCAN, with Löwdin's projections of the states", "program": "our DFT code", "known_error": "In our tests on 61 crystals, our DFT code and VASP agreed within 0.05 eV on a centre and 1 point on a share nine times in ten, but another choice of orbitals often changes a share by 10 to 60% of itself, and typically moves a centre by 0.1 eV, or by 0.3 for an early metal's d and 0.7 for a metal's p."}, "notes": ["Our DFT code projects the states on free atoms' orbitals, made orthogonal by Löwdin's method, and our own script averages over energy, so counts and shares are approximate.", "A shell's centre is the mean energy of the middle 80% of its filled states, over all its element's atoms, and its marks are the means around their 10% and 90% points. Its count includes its share of the bonds, so a formally empty shell has one too.", "Energies are from the Fermi level, and states are counted down to −12 eV. A shell may have gaps between its marks, so its centre is a mean and needn't be a level. Weight in a distant band can pull a mark far out, and the centre too.", "Densities of states are of both spins, and are converged to about 5%, except beside narrow peaks and in dips. Those at the Fermi level are averaged over about 0.1 eV, so beside a steep edge they take in its tail."], "caution": "Some of these results are doubtful; see the notes after them.", "values": {"filled_shells": {"Pd 4d": {"electrons_per_atom": 9.6, "centre_eV": -2.69, "lower_mark_eV": -4.5, "upper_mark_eV": -0.8}, "Cu 3d": {"electrons_per_atom": 9.8, "centre_eV": -2.07, "lower_mark_eV": -3.8, "upper_mark_eV": -0.9}}, "states_at_the_fermi_level_per_eV_per_atom": 0.22, "mean_states_per_eV_per_atom_in_ranges_from_the_fermi_level": {"−1.5 to 0 eV": 1.81, "−0.3 to 0 eV": 0.29, "0 to 0.3 eV": 0.21, "0 to 1.5 eV": 0.25}, "shares_at_the_fermi_level_percent": {"Pd 4d": 29, "Cu 3d": 23, "the rest": 48}, "states_at_the_fermi_level_per_eV_per_atom_of_its_element": {"Pd 4d": 0.13, "Cu 3d": 0.13}}, "structure": {"cell": {"a": 4.26, "c": 6.037}, "sites": [["Mg", "1a", 0, 0, 0], ["Pd", "4i", 0, 0.5, 0.256], ["Cu", "1b", 0, 0, 0.5], ["Cu", "1c", 0.5, 0.5, 0], ["Cu", "1d", 0.5, 0.5, 0.5]], "relaxed_in": "r²SCAN", "starting_structure": "a calculated one from the Alexandria database"}, "ground_state": {"method": "r²SCAN", "program": "our DFT code", "energy_above_hull_meV_per_atom": 2, "magnetic_order": "none"}, "notes_on_the_results": {"notes": ["Within 1.5 eV of the Fermi level the density of states, per eV and atom and averaged over about 0.1 eV, is highest (4.10) at −1.45 eV. It stays above half of that from −1.73 to −1.18 eV, which reaches beyond those 1.5 eV. Within 1.5 eV of the Fermi level it is lowest (0.17) at +0.65 eV.", "The rest of the states lies in shells that aren't named, such as most elements' outer s, or in no orbital, as between the atoms. At the Fermi level it is so large that the named shells are a poor description. Most metals' empty p shells aren't projected on, so their neighbours' counts and shares take in part of that weight."]}, "run_times": {"this_property": ["Our DFT code, r²SCAN single point with density of states (8 atoms, 384 k-points, 2,816-point k-mesh for the density of states): 13 s on 16 vCPUs (AMD EPYC)."]}}